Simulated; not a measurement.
{"formula": "MgTa2Pd9", "space_group": "P4/mmm", "property": "electric field gradients and quadrupole couplings", "method": {"name": "r²SCAN", "program": "our DFT code", "known_error": "In our tests on 74 crystals, 83 quadrupole couplings of various elements lay typically 10% from the measured ones, and within 25% four times in five, though small ones can be far off."}, "notes": ["The gradients are for atoms at rest. Vzz is the tensor's principal value of largest size. A coupling is the size of eQVzz/h, for the isotope's tabulated quadrupole moment Q (Stone, IAEA, INDC(NDS)-0833, 2021). A site's number counts its element's sites in the structure's order.", "Spin–orbit coupling is left out, which can move the gradients at and beside Ta. In our tests it moved some heavy elements' by next to nothing, and Bi's in Bi₂Se₃ by over half.", "At Pd1, Pd2, Pd3 and Pd4, a coarser mesh of k-points may change the gradient by up to a quarter, or by 0.04 × 10²¹ V/m² where it is small."], "caution": "Some of these results are doubtful; see the notes after them.", "structure": {"cell": {"a": 3.931, "c": 11.808}, "sites": [["Mg", "1a", 0, 0, 0], ["Ta", "2g", 0, 0, 0.3258], ["Pd", "1c", 0.5, 0.5, 0], ["Pd", "2e", 0, 0.5, 0.5], ["Pd", "2h", 0.5, 0.5, 0.3377], ["Pd", "4i", 0, 0.5, 0.1729]], "relaxed_in": "r²SCAN", "starting_structure": "a calculated one from the Alexandria database"}, "values": {"sites": {"Mg": {"Vzz_1e21_V_per_m2": 0.18, "asymmetry": 0.0, "Vzz_axis": "along c", "isotope": "25Mg", "quadrupole_coupling_size_MHz": 0.881, "highest_NQR_line_MHz": 0.264}, "Ta": {"Vzz_1e21_V_per_m2": null}, "Pd1": {"Vzz_1e21_V_per_m2": -5.97, "asymmetry": 0.0, "isotope": "105Pd", "quadrupole_coupling_size_MHz": 95.4, "highest_NQR_line_MHz": 28.6}, "Pd2": {"Vzz_1e21_V_per_m2": -7.41, "asymmetry": 0.13, "isotope": "105Pd", "quadrupole_coupling_size_MHz": 118, "highest_NQR_line_MHz": 35.3}, "Pd3": {"Vzz_1e21_V_per_m2": -8.43, "asymmetry": 0.0, "isotope": "105Pd", "quadrupole_coupling_size_MHz": 135, "highest_NQR_line_MHz": 40.4}, "Pd4": {"Vzz_1e21_V_per_m2": -9.01, "asymmetry": 0.23, "isotope": "105Pd", "quadrupole_coupling_size_MHz": 144, "highest_NQR_line_MHz": 42.7}}}, "ground_state": {"method": "r²SCAN", "program": "our DFT code", "energy_above_hull_meV_per_atom": 15, "magnetic_order": "none"}, "notes_on_the_results": {"notes": ["In 10²¹ V/m², Vzz comes out as +0.06 (asymmetry 0.00) at Ta. That isn't given as a value, since it changes much with the k-points.", "The gradient at Pd1, Pd2, Pd3 and Pd4 is what is left of large parts that cancel. In our repeats of gradients over 0.3 × 10²¹ V/m² that passed our other checks, our DFT code's and VASP's sizes differed by over a quarter at 3 of 36 sites of Pd and 12 of 55 of Pt."]}, "run_times": {"this_property": ["Our DFT code, r²SCAN single point with electric field gradients (12 atoms, 1,014 k-points): 8 s on 16 vCPUs (AMD EPYC).", "Our DFT code, r²SCAN single point with electric field gradients (12 atoms, 486 k-points): 28 s on 4 vCPUs (Intel Xeon).", "Together these used 4.0 vCPU-minutes."]}}